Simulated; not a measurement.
{"formula": "CsRbNaBi", "space_group": "P-3m1", "property": "relaxed structure and formation energy", "method": {"name": "r²SCAN+rVV10", "program": "dft"}, "notes": ["A learned potential took the relaxation's first steps, and DFT finished it. No distortion of lower symmetry was looked for, except any that an order of spins or orbitals brings, so the crystal may be unstable against one.", "The hull is built from a list of measured and predicted phases of these elements, in the same method. Most of those were relaxed by a learned potential and then loosely by DFT, which in a few left the potential's cell as it was.", "Without spin–orbit coupling, which lowers free atoms of Tl, Pb, Bi and Po, the cohesive energy is too high.", "The formation energy is relative to bcc Cs, bcc Rb, bcc Na and rhombohedral Bi.", "Our list of phases has no other structure of this formula, so none was compared.", "Without spin–orbit coupling, the gap in r²SCAN+rVV10 of a compound of Pb, Bi or Po can be far wider than the real one, as it is in PbTe and Bi₂Te₃.", "With spin–orbit coupling a gap in r²SCAN+rVV10 is usually too narrow, so it needn't be nearer the real one than the gap without."], "caution": "Some of these results are doubtful; see the notes after them.", "structure": {"cell": {"a": 5.822, "c": 12.124}, "sites": [["Cs", "2d", "1/3", "2/3", 0.0882], ["Rb", "2d", "1/3", "2/3", 0.4167], ["Na", "2c", 0, 0, 0.2646], ["Bi", "2d", "1/3", "2/3", 0.7404]], "relaxed_in": "r²SCAN+rVV10", "before_relaxation": {"source": "a calculated one from the Open Quantum Materials Database", "space_group": "P-3m1", "cell": {"a": 5.875, "c": 12.406}, "sites": [["Cs", "2d", "1/3", "2/3", 0.0906], ["Rb", "2d", "1/3", "2/3", 0.4158], ["Na", "2c", 0, 0, 0.2623], ["Bi", "2d", "1/3", "2/3", 0.7417]]}}, "values": {"formation_energy_eV_per_atom": -0.518, "energy_above_hull_meV_per_atom": 3, "cohesive_energy_eV_per_atom": 1.84, "band_gap_eV": 0.4, "gap_is_direct": true, "least_direct_gap_eV": 0.4, "density_g_per_cm3": 4.2, "volume_Å3_per_atom": 44.49, "magnetic_order": "none", "formation_energy_with_spin_orbit_eV_per_atom": -0.512, "band_gap_with_spin_orbit_eV": 0.0, "states_at_fermi_level_with_spin_orbit_per_eV_per_atom": null, "dimensions_of_bonding": 3, "is_polar": false, "nearest_neighbours_Å": {"Na–Bi": 3.36, "Rb–Na": 3.83, "Cs–Bi": 3.95}, "neighbours": {"Cs": "4 Bi (3 at 3.95 and 1 at 4.22 Å), 1 Rb at 3.98 Å, 3 Cs at 3.98 Å and 3 Na at 3.98 Å", "Rb": "3 Na at 3.83 Å, 4 Bi (3 at 3.86 and 1 at 3.92 Å), 3 Rb at 3.92 Å and 1 Cs at 3.98 Å", "Na": "3 Bi at 3.36 Å, 3 Rb at 3.83 Å and 3 Cs at 3.98 Å", "Bi": "3 Na at 3.36 Å, 4 Rb (3 at 3.86 and 1 at 3.92 Å) and 4 Cs (3 at 3.95 and 1 at 4.22 Å)"}, "lowest_mixture_of_other_formulas": [{"formula": "Cs2NaBi", "space_group": "P6_3/mmc", "share_of_atoms": 0.333, "formation_energy_eV_per_atom": -0.53, "structure_is_from": "OQMD"}, {"formula": "CsRb2Bi", "space_group": "Fm-3m", "share_of_atoms": 0.333, "formation_energy_eV_per_atom": -0.526, "structure_is_from": "the Materials Project"}, {"formula": "RbNa2Bi", "space_group": "Fm-3m", "share_of_atoms": 0.333, "formation_energy_eV_per_atom": -0.506, "structure_is_from": "the Materials Project"}], "energy_above_that_mixture_meV_per_atom": 3}, "notes_on_the_results": {"notes": ["The values with spin–orbit coupling rest on a further run, with no atom moved. All the others leave it out. Its states at the Fermi level have no value with spin–orbit coupling, since the mesh of k-points doesn't resolve so few.", "With a gap as narrow as this crystal's, r²SCAN+rVV10 can put the wrong valley lowest, as it does in Ge.", "The relaxed crystal is itself among the listed phases, one from OQMD.", "No moments survive from a start with parallel spins.", "The band gap is direct, at Γ.", "With spin–orbit coupling any gap is at most 0.02 eV."], "on_the_method": {"known_error": "On compounds with a large volume per atom in our tests, it missed measured formation enthalpies by 0.06 eV per atom and volumes by 1.7% on average. Its competing phases and elements may have used any of our builds. Put on one zero, their energies agreed within 0.13 meV per atom in nine of ten, but about one magnetic run in fifty ended in another state."}}, "run_times": {"relaxation_and_ground_state": ["The learned potential PET-MAD, first guess at the structure, which DFT may not use (8 atoms): 15 s on 4 vCPUs (Intel Xeon).", "r²SCAN+rVV10 single point, 4 runs (8 atoms): from 7 s (50 k-points) to 12 s (36 k-points, spin-polarised) on 4 vCPUs (Intel Xeon), summing to 37 s.", "r²SCAN+rVV10 relaxation, 2 runs (8 atoms): 6 s (144 k-points, 4 steps) and 7 s (75 k-points, 7 steps) on 16 vCPUs.", "r²SCAN+rVV10 single point with band energies (8 atoms, 81 k-points, bands at 76 k-points): 7 s on 16 vCPUs (Intel Xeon).", "r²SCAN+rVV10 single point with band energies (8 atoms, 81 k-points, bands at 4 k-points): 9 s on 4 vCPUs (Intel Xeon).", "r²SCAN+rVV10+SOC single point with band energies (8 atoms, 50 k-points, bands at 9 k-points): 13 s on 16 vCPUs (Intel Xeon).", "r²SCAN+rVV10+SOC single point with density of states (8 atoms, 75 k-points, 600-point k-mesh for the density of states): 77 s on 16 vCPUs (Intel Xeon).", "Together these used 33 vCPU-minutes."]}}